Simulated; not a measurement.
{"formula": "Sr3Pt4Sb4", "space_group": "Immm", "property": "relaxed structure and formation energy", "method": {"name": "r²SCAN+rVV10", "program": "our DFT code"}, "notes": ["A learned potential took the relaxation's first steps, and DFT finished it. No distortion of lower symmetry was looked for, except any that an order of spins or orbitals brings, so the crystal may be unstable against one.", "The values with spin–orbit coupling rest on a further run, with no atom moved. All the others leave it out. In our tests on six compounds, our DFT code and VASP differed by 0.01 eV per atom on average in the coupling's effect on the formation energy.", "The hull is built from a list of measured and predicted phases of these elements, in the same method. Most of those were relaxed by a learned potential and then loosely by DFT, which in a few left the potential's cell as it was.", "In our tests the cohesive energies of 22 transition metals missed by 0.4 eV per atom on average, and a compound carries its elements' errors in proportion.", "The states at the Fermi level are averaged over about 0.1 eV.", "A label such as Sr1 counts that element's sites, in the structure's order.", "The formation energy is relative to fcc Sr (ferromagnetic in r²SCAN+rVV10, unlike the real metal; the moments lower that metal by about 8 meV per Sr atom), fcc Pt and rhombohedral Sb.", "Our list of phases has no other structure of this formula, so none was compared."], "structure": {"cell": {"a": 4.554, "b": 4.617, "c": 26.234}, "sites": [["Sr", "2a", 0, 0, 0], ["Sr", "4j", 0.5, 0, 0.3491], ["Pt", "4i", 0, 0, 0.2498], ["Pt", "4j", 0.5, 0, 0.0986], ["Sb", "4i", 0, 0, 0.4447], ["Sb", "4j", 0.5, 0, 0.1974]], "relaxed_in": "r²SCAN+rVV10", "before_relaxation": {"source": "a calculated one from the Alexandria database", "space_group": "Immm", "cell": {"a": 4.64, "b": 4.68, "c": 26.37}, "sites": [["Sr", "2a", 0, 0, 0], ["Sr", "4j", 0.5, 0, 0.349], ["Pt", "4i", 0, 0, 0.2495], ["Pt", "4j", 0.5, 0, 0.0985], ["Sb", "4i", 0, 0, 0.4444], ["Sb", "4j", 0.5, 0, 0.1979]]}}, "values": {"formation_energy_eV_per_atom": -0.927, "energy_above_hull_meV_per_atom": 34, "cohesive_energy_eV_per_atom": 4.7, "band_gap_eV": 0.0, "states_at_fermi_level_per_eV_per_atom": 0.46, "unenhanced_sommerfeld_coefficient_mJ_per_K2_per_mol_of_atoms": 1.08, "density_g_per_cm3": 9.21, "volume_Å3_per_atom": 25.07, "magnetic_order": "none", "formation_energy_with_spin_orbit_eV_per_atom": -0.897, "band_gap_with_spin_orbit_eV": 0.0, "states_at_fermi_level_with_spin_orbit_per_eV_per_atom": 0.46, "dimensions_of_bonding": 3, "is_polar": false, "nearest_neighbours_Å": {"Pt–Sb": 2.57, "Sr–Sb": 3.39, "Sr–Pt": 3.45}, "neighbours": {"Sr1": "4 Pt at 3.45 Å and 8 Sb at 3.55 Å", "Sr2": "6 Sb (2 at 3.39 and 4 at 3.46 Å) and 8 Pt (2 at 3.46, 2 at 3.47 and 4 at 3.52 Å) [1 more Sb at 3.98 Å]", "Pt1": "4 Sb (2 at 2.66 and 2 at 2.69 Å), 4 Pt at 3.24 Å and 4 Sr (2 at 3.46 and 2 at 3.47 Å)", "Pt2": "3 Sb (2 at 2.57 and 1 at 2.59 Å) and 6 Sr (2 at 3.45 and 4 at 3.52 Å)", "Sb1": "2 Pt at 2.57 Å (128° apart), 1 Sb at 2.90 Å and 6 Sr (2 at 3.39 and 4 at 3.55 Å)", "Sb2": "5 Pt (1 at 2.59, 2 at 2.66 and 2 at 2.69 Å) and 4 Sr at 3.46 Å [1 more Sr at 3.98 Å]"}, "lowest_mixture_of_other_formulas": [{"formula": "SrPtSb", "space_group": "I4_1md", "share_of_atoms": 0.545, "formation_energy_eV_per_atom": -1.065, "structure_is_from": "Alexandria"}, {"formula": "SrPt2Sb2", "space_group": "P4/nmm", "share_of_atoms": 0.455, "formation_energy_eV_per_atom": -0.836, "structure_is_by_analogy": true}], "energy_above_that_mixture_meV_per_atom": 34}, "notes_on_the_results": {"notes": ["No lower state came from starting with parallel or opposed spins."], "on_the_method": {"known_error": "On compounds with a large volume per atom in our tests, it missed measured formation enthalpies by 0.06 eV per atom and volumes by 1.7% on average. Its competing phases and elements may have used any of our builds. Put on one zero, their energies agreed within 0.13 meV per atom in nine of ten, but about one magnetic run in fifty ended in another state."}}, "run_times": {"relaxation_and_ground_state": ["The learned potential PET-MAD, first guess at the structure, which DFT may not use (11 atoms): 19 s on 4 vCPUs (AMD EPYC).", "Our DFT code, r²SCAN+rVV10 single point, 3 runs (11 atoms): from 14 s (120 k-points, light settings) to 17 s (35 k-points, spin-polarised) on 4 vCPUs (AMD EPYC), summing to 46 s.", "Our DFT code, r²SCAN+rVV10 single point, 11 runs: from 7 s (11 atoms, 240 k-points, light settings) to 39 s (22 atoms, 120 k-points, spin-polarised, light settings) on 16 vCPUs (AMD EPYC), summing to 3.1 min.", "Our DFT code, r²SCAN+rVV10 relaxation, 2 runs (11 atoms): 11 s (128 k-points, 5 steps) and 17 s (324 k-points, 4 steps) on 16 vCPUs (AMD EPYC).", "Our DFT code, r²SCAN+rVV10 single point with band energies (11 atoms, 200 k-points, bands at 142 k-points): 17 s on 16 vCPUs (AMD EPYC).", "Our DFT code, r²SCAN+rVV10 single point with density of states (11 atoms, 147 k-points, 1,176-point k-mesh for the density of states): 19 s on 16 vCPUs (AMD EPYC).", "Our DFT code, r²SCAN+rVV10+SOC single point with density of states (11 atoms, 147 k-points, 1,176-point k-mesh for the density of states): 56 s on 16 vCPUs (AMD EPYC).", "Together these used 85 vCPU-minutes."]}}